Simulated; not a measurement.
{"fragment": "SiIOCH(CH2N(CH3)2)(CH3)", "formula": "SiC5H12NOI", "face": "NiSi(010)", "about": "Part of a network of reactions for the thermal atomic layer deposition of NiSi on itself. The slab was cut from the crystal at rev-vdW-DF2's lattice (a = 5.156, b = 3.364, c = 5.600 Å), and is 6.7 Å thick, with its lowest 40% of atoms held and Ni and Si outermost. In rev-vdW-DF2 its surface energy is 16% above that of the lowest face that was tried, (111), at chemical potentials midway between those of the film's equilibria with its two neighbouring solids. In rev-vdW-DF2's tests of this slab with Cl, CO and an adatom, a finer k-mesh than the energies' moved an energy of adsorption by up to 0.01 eV (0.9%), a wider cell (where the site was the same) by 0.05 eV (3.9%), and more held layers by 0.03 eV (2.3%), where the percentages are of those energies' mean size. Large adsorbates in the wide cell also shift the top atoms sideways, by up to 0.5 Å, which those tests don't cover. ", "method": "Plane-wave PAW DFT. rev-vdW-DF2 made the structures and vibrations, from starts that learned potentials proposed, and r²SCAN+rVV10, optB88-vdW and RPBE are single points on those structures. optB88-vdW is close kin to rev-vdW-DF2, so their agreement shows little, and RPBE has no dispersion, so it binds large fragments too weakly. A star marks what is adsorbed. Each fragment is alone in its cell on a clean face, where a film that grows is crowded and rough. Energies are electronic, with no zero-point energy unless they say so. The slab is Ni40Si40, with its lowest 32 atoms held, in a cell of 1.16 nm² by 25 Å, with a dipole correction. Its k-mesh is 2×2 shifted for structures and 3×3 shifted for energies, which are extrapolated from a Gaussian smearing of 0.2 eV. Each energy had a search for lower electronic states. rev-vdW-DF2's also tested for a magnet, and the other methods have spin only where it found one. Free molecules and solids were relaxed in rev-vdW-DF2 too, in cells and meshes of their own, and each method has one cutoff for them and the slab. Atoms count as bonded within 1.22 times the sum of their covalent radii plus 0.1 Å, and hollows of different stacking aren't told apart. Wavenumbers are with the slab held still, so by the reduced mass the stretch of a bond to one of its atoms is too low, by up to about half where that atom is much the lighter.", "search": "The learned potential PET-MAD relaxed 112 starts, which were made by docking it at random sites. It then tried 96 changes to the lowest. Another learned potential relaxed 144 more starts. DFT relaxed 5 of the proposed structures.", "known_errors": ["Against 9 binding energies of H, O and small molecules on Ru, Rh and Ir, derived from measurements, the mean absolute error was 0.33 eV (29% of the mean size) in rev-vdW-DF2, 0.49 (43%) in r²SCAN+rVV10, 0.33 (29%) in optB88-vdW and 0.29 (25%) in RPBE. In rev-vdW-DF2, all of them were too strong. RPBE's error is mostly that of NH₃ and two alkanes, which it binds too weakly or not at all. In rev-vdW-DF2, 7 differences between them of over 0.2 eV (0.61 on average) were 25% off, and 100% had the right sign. So rev-vdW-DF2 missed our pass mark (0.2 eV and 25%, with differences under 50% off and 85% right in sign). Trends between faces are barely tested. No measured case had a halogen, a precursor or a large ligand, or was on Mo or a compound.", "A random 75 early fragments were searched again, about three times as hard and from another seed. In rev-vdW-DF2 that found a state over 0.1 eV lower (3% of a mean formation energy) in 6 of them, by at most 0.8 eV. The larger ones among them had had about 50 to 65 starts on PET-MAD, where later ones have 112."], "first_starts_that_became_something_else_on_PET-MAD": {"SiOCH(CH2N(CH3)2)(CH3)* + I*": 48, "cyclo[CH(CH3)CH2N(CH3)2SiIO]*": 3, "cyclo[CH(CH3)CH2N(CH3)2SiO]* + I*": 2}, "formation_energy_eV": {"reaction": "5 CH4(g) + NH3(g) + H2O(g) + SiH4(g) + HI(g) → SiIOCH(CH2N(CH3)2)(CH3)* + 9 H2(g)", "rev-vdW-DF2": 0.73, "r²SCAN+rVV10": 0.87, "optB88-vdW": 0.64, "RPBE": 4.1, "range": "3.46 eV, 218% of their mean size (0.23 eV without RPBE)", "signs": "agree"}, "in_rev-vdW-DF2": {"bonded": "N to 1 Si; Si to 2 Si; I to 1 Ni", "bonds_to_the_slab_Å": {"N10–Si(s)": [2.16], "Si20–Si(s)": [2.31, 2.37], "I21–Ni(s)": [2.75]}, "own_bonds_Å": {"C1–C5": 1.52, "C5–C7": 1.52, "C7–N10": 1.51, "N10–C11": 1.49, "N10–C15": 1.49, "C5–O19": 1.43, "O19–Si20": 1.68, "Si20–I21": 2.56}, "bader_charge_e": -0.24, "bader_charges_e": {"C1": 0.03, "C5": 0.49, "C7": 0.27, "N10": -1.06, "C11": 0.25, "C15": 0.27, "O19": -1.34, "Si20": 1.01, "I21": -0.42}, "work_function_eV": {"clean": 5.01, "with_it": 3.88}, "d_band_centre_of_the_bonded_atoms_when_clean_eV": -1.77, "largest_move_of_a_slab_atom_Å": 0.32, "wavenumbers_cm-1": "39 55 66 81 96 108 132 140 170 199 204 228 236 268 295 315 330 348 354 423 455 498 524 710 803 876 888 920 961 983 1033 1072 1089 1122 1134 1166 1198 1237 1267 1313 1351 1365 1379 1393 1406 1415 1419 1430 1434 1435 1439 2636 2905 2910 2918 2941 2979 2984 2985 3005 3014 3023 3073", "poses_and_their_eV_above_it_on_the_structures_mesh": [["N to 1 Si; Si to 2 Si; I to 1 Ni", 0.0], ["N to 1 Si; Si to 2 Si; I to 1 Ni", 0.09], ["N to 1 Si; Si to 2 Si; I to 1 Ni", 0.44], ["N to 1 Ni; Si to 2 Ni and 1 Si; I to 1 Ni", 0.48]], "structure_Å": "C1 0.00 0.00 3.65; H2 0.17 1.06 3.40; H3 -0.27 -0.08 4.71; H4 0.94 -0.54 3.47; C5 -1.12 -0.54 2.77; H6 -0.77 -0.43 1.70; C7 -1.32 -2.03 3.04; H8 -0.35 -2.51 2.87; H9 -1.60 -2.17 4.10; N10 -2.32 -2.81 2.22; C11 -2.07 -4.24 2.59; H12 -1.07 -4.54 2.24; H13 -2.14 -4.35 3.68; H14 -2.83 -4.88 2.11; C15 -3.72 -2.50 2.62; H16 -4.40 -3.16 2.07; H17 -3.96 -1.46 2.38; H18 -3.83 -2.67 3.70; O19 -2.30 0.24 2.96; Si20 -3.03 1.00 1.66; I21 -5.01 2.25 2.69; Si(s) -1.94 -2.62 0.10; Si(s) -1.95 2.40 0.08; Si(s) -4.23 -0.06 -0.01; Ni(s) -5.77 1.69 0.10"}, "doubts": ["Some of these results are doubtful; see the notes after them."], "notes_on_the_results": {"doubts": ["In DFT 1 of its 5 starts didn't stay whole, and the lowest of those became dmap* + SiI*, so this minimum may be a high and short-lived one, whose energy is no guide to how strongly the face binds it."]}, "run_times": ["a search for a fragment's poses with the learned potential PET-MAD (101 atoms): 902 s on 16 vCPUs (AMD EPYC).", "relaxations with a learned potential, and not DFT (101 atoms): 40 s on one shared H100.", "rev-vdW-DF2 relaxation of a slab, 6 runs (80 to 101 atoms): 40 to 390 s each on 16 vCPUs (AMD EPYC, Intel Xeon).", "rev-vdW-DF2 single point on a slab, with a search for lower electronic states, 3 runs (80 to 101 atoms): 38 to 763 s each on 16 vCPUs (AMD EPYC, Intel Xeon).", "r²SCAN+rVV10 single point on a slab, with a search for lower electronic states, 2 runs (80 to 101 atoms): 218 to 477 s each on 16 vCPUs (AMD EPYC, Intel Xeon).", "optB88-vdW single point on a slab, with a search for lower electronic states, 2 runs (80 to 101 atoms): 35 to 96 s each on 16 vCPUs (AMD EPYC, Intel Xeon).", "RPBE single point on a slab, with a search for lower electronic states, 2 runs (80 to 101 atoms): 28 to 44 s each on 16 vCPUs (AMD EPYC).", "rev-vdW-DF2 force constants of an adsorbate by finite differences in the DFT code, 4 runs (101 atoms): 430 to 1,274 s each on 16 vCPUs (AMD EPYC, Intel Xeon)."]}